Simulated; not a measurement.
{"formula": "K2UWO6", "space_group": "I4/mmm", "property": "relaxed structure and formation energy", "method": {"name": "r²SCAN+U (U = 1 eV on uranium and 3 eV on W)", "program": "dft", "known_error": "On oxides and halides of Ce and uranium in our tests, it missed measured formation enthalpies by 0.04 eV per atom on average."}, "notes": ["A learned potential took the relaxation's first steps, and DFT finished it. No distortion of lower symmetry was looked for, except any that an order of spins or orbitals brings, so the crystal may be unstable against one.", "The values with spin–orbit coupling rest on a further run, with no atom moved and the spins started along c. All the others leave it out.", "The hull is built from a list of measured and predicted phases of these elements, in the same method. Most of those were relaxed by a learned potential and then loosely by DFT, which in a few left the potential's cell as it was.", "The energies of the metals with a U, and of O₂, F₂ and Cl₂, each have a shift that is fitted to measured formation enthalpies.", "A label such as O1 counts that element's sites, in the structure's order.", "The formation energy is relative to bcc K, uranium's fitted energy, W's fitted energy and O₂'s fitted energy.", "Our list of phases has no other structure of this formula, so none was compared.", "The moments on uranium are the spins alone, without the orbital moment, which opposes the spin and is usually as large or larger. The real moments on uranium, and their order, may be quite different, or they may vanish.", "Uranium has no stable isotope, so this crystal is radioactive.", "Its gap is called direct or indirect in the zone of the magnetic cell, which is twice as large as the crystal's primitive cell and folds its bands.", "The formation energy isn't corrected for spin–orbit coupling.", "The gap in r²SCAN+U may be too narrow, but a U on Mo or W can also open a gap in a crystal that is really a metal.", "The magnetic orders were compared without spin–orbit coupling, which is strong on W, and can change which is lowest.", "r²SCAN+U can choose the wrong magnetic order, or give one to a crystal that really has none."], "caution": "Some of these results are doubtful; see the notes after them.", "structure": {"cell": {"a": 5.852, "c": 8.306}, "sites": [["K", "4d", 0, 0.5, 0.25], ["U", "2a", 0, 0, 0], ["W", "2b", 0, 0, 0.5], ["O", "4e", 0, 0, 0.2717], ["O", "8h", 0.2554, 0.2554, 0]], "relaxed_in": "r²SCAN+U (U = 1 eV on uranium and 3 eV on W)", "before_relaxation": {"source": "a calculated one from the Alexandria database", "space_group": "I4/mmm", "cell": {"a": 5.922, "c": 8.412}, "sites": [["K", "4d", 0, 0.5, 0.25], ["U", "2a", 0, 0, 0], ["W", "2b", 0, 0, 0.5], ["O", "4e", 0, 0, 0.2694], ["O", "8h", 0.2535, 0.2535, 0]]}}, "values": {"formation_energy_eV_per_atom": -2.687, "energy_above_hull_meV_per_atom": 42, "band_gap_eV": 1.41, "gap_is_direct": true, "least_direct_gap_eV": 1.41, "density_g_per_cm3": 6.96, "volume_Å3_per_atom": 14.22, "magnetic_order": "antiferromagnetic", "kind_of_order_is_decided_in_this_method": true, "net_moment_μB_per_formula_unit": 0.0, "band_gap_with_spin_orbit_eV": 1.24, "dimensions_of_bonding": 3, "is_polar": false, "nearest_neighbours_Å": {"W–O": 1.9, "U–O": 2.11, "K–O": 2.93}, "neighbours": {"K": "12 O at 2.93 Å [KO₁₂ cuboctahedron]", "U": "6 O (4 at 2.11 and 2 at 2.26 Å) [UO₆ octahedron]", "W": "6 O (2 at 1.90 and 4 at 2.02 Å) [WO₆ octahedron]", "O1": "1 W at 1.90 Å, 1 U at 2.26 Å and 4 K at 2.93 Å", "O2": "1 W at 2.02 Å, 1 U at 2.11 Å and 4 K at 2.93 Å"}, "shortest_distances_of_other_pairs_Å": {"K–U": 3.59, "K–W": 3.59}, "lowest_mixture_of_other_formulas": [{"formula": "K2WO4", "space_group": "C2/m", "share_of_atoms": 0.7, "formation_energy_eV_per_atom": -2.314, "structure_is_from": "the Materials Project"}, {"formula": "UO2", "space_group": "Cmce", "share_of_atoms": 0.3, "formation_energy_eV_per_atom": -3.696, "structure_is_from": "our own calculations"}], "energy_above_that_mixture_meV_per_atom": 42}, "notes_on_the_results": {"notes": ["Through its 6 O, U shares corners with 6 W. Through its 6 O, W shares corners with 6 U. That count leaves out K.", "Occupations of the f and d shells' natural orbitals, out of 1 for each spin, with U = 1 eV on uranium and 3 eV on W: U, majority 1.00, 0.24, 0.22, 0.16, 0.11, 0.10, 0.07 and minority 0.19, 0.17, 0.13, 0.10 × 2, 0.07, 0.00; W, majority 0.94, 0.39, 0.35, 0.29 × 2 and minority 0.37, 0.35, 0.26 × 2, 0.21. These 5f orbitals are found without spin–orbit coupling, which would mix them, so the real states are combinations of them.", "The electrons with a U may settle in several states, and this is the lowest that a search found in this cell. An order of f orbitals can distort a crystal far more here than it really does."]}, "run_times": {"relaxation_and_ground_state": ["The learned potential PET-OMat, first guess at the structure, which DFT may not use (10 atoms): 6 s on 4 vCPUs (AMD EPYC).", "r²SCAN+U single point, 13 runs: from 5 s (10 atoms, 5×5×5 k-mesh, light settings) to 49 s (10 atoms, 8×8×8 k-mesh, spin-polarised) on 4 vCPUs, summing to 3.6 min.", "r²SCAN+U single point (20 atoms, 64 k-points, spin-polarised, light settings): 7 s on 16 vCPUs (AMD EPYC).", "r²SCAN+U search for the lowest filling of the orbitals, 2 runs (spin-polarised, light settings): 13 s (20 atoms, 8 k-points) and 56 s (10 atoms, 16 k-points) on 4 vCPUs.", "r²SCAN+U relaxation (10 atoms, 5×5×5 k-mesh, spin-polarised, 8 steps): 51 s on 4 vCPUs (AMD EPYC).", "r²SCAN+U relaxation, 3 runs (spin-polarised): from 13 s (10 atoms, 432 k-points, 2 steps) to 57 s (20 atoms, 216 k-points, 4 steps) on 16 vCPUs, summing to 87 s.", "r²SCAN+U single point with band energies, 3 runs (20 atoms, 216 k-points, spin-polarised): from 23 s (bands at 35 k-points) to 46 s (bands at 10 k-points) on 16 vCPUs, summing to 1.9 min.", "r²SCAN+U single point with band energies (20 atoms, 32 k-points, bands at 11 k-points, spin-polarised): 31 s on 4 vCPUs (AMD EPYC).", "r²SCAN+U+SOC single point with band energies, 2 runs (20 atoms, 32 k-points): 52 s (bands at 11 k-points) and 9.2 min (with a search for the band edges over many further k-points) on 16 vCPUs.", "Together these used 4.0 vCPU-hours."]}}